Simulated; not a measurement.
{"formula": "Ag2InGaS4", "space_group": "I-4", "property": "point defect", "of": {"defect": "S vacancy"}, "method": {"name": "r²SCAN supercell at one k-point, searched from several starting structures in PBEsol, corrected for its size, and set against HSE06's band edges", "program": "VASP 6.6.1, with our DFT code for the band edges and the permittivity, and pydefect 0.10.1 for the correction", "known_error": "Seven anion vacancies' levels were 0.6 eV from measured ones on average; formation energies were 0.5 eV off for Schottky and Frenkel pairs, nearly all in halides, and a like calculation of neutral oxygen vacancies was 0.8 eV off."}, "notes": ["Charges from +2 to −2 were calculated, in a supercell of 48 atoms whose images lie 10.7 Å apart. There, at one mean-value k-point, away from Γ, VASP relaxed 13 defect structures with PBEsol, and then, with r²SCAN, the best at each charge that the defect held. A relaxation stops, often at its first step in the second functional, once it is predicted to gain under 4 meV more in the first or 8 meV in the second, and that gain is counted. One that runs out of steps may have up to 50 meV left. The size correction (after Kumagai and Oba) uses a static permittivity of 9.3 to 9.5 by axis.", "Only the nearest neighbours are listed, so longer bonds may be left out.", "The remaining notes are on the crystal's structure and ground state.", "r²SCAN puts Cu's and Ag's filled d levels too high, so such a compound's gap is typically 0.6 to 1.1 eV too narrow, and can close."], "caution": "Some of these results are doubtful; see the notes after them.", "structure": {"cell": {"a": 5.823, "c": 10.873}, "sites": [["Ag", "2a", 0, 0, 0], ["Ag", "2c", 0, 0.5, 0.25], ["In", "2b", 0, 0, 0.5], ["Ga", "2d", 0, 0.5, 0.75], ["S", "8g", 0.2244, 0.2653, 0.6316]], "relaxed_in": "r²SCAN", "starting_structure": "a calculated one from the Materials Project"}, "values": {"host_band_gap_eV": 1.83, "stable_charges": [2, 0, -1], "transition_levels": [{"charges": "+2/0", "above_valence_band_eV": 0.67, "below_conduction_band_eV": 1.16}, {"charges": "0/-1", "above_valence_band_eV": 1.58, "below_conduction_band_eV": 0.25}], "formation_energy_with_fermi_level_at_valence_band_top_eV": {"+2": 0.44, "0": 1.78, "-1": 3.35, "-2": 5.45}, "formation_energy_with_fermi_level_in_mid_gap_eV": 1.78, "growth_for_these_energies": {"favours_the_defect": "most", "chemical_potentials_from_elements_at_0_K_eV": {"S": -0.69}, "in_equilibrium_with": ["elemental Ag", "solid AgInS₂ from the Materials Project", "solid AgIn₅S₈ from the Materials Project"]}, "opposite_growth": {"chemical_potentials_from_elements_at_0_K_eV": {"S": 0.0}, "in_equilibrium_with": ["elemental S"], "adds_to_formation_energy_eV": 0.69}, "unpaired_electrons": {"+2": 0, "0": 0, "-1": 1}, "capture_of_a_carrier": {"charge_before": -1, "captures": "hole", "zero_phonon_line_eV": 1.58, "relaxation_energy_eV": 0.18, "mean_phonon_energy_meV": null, "huang_rhys_factor": null, "classical_barrier_to_nonradiative_capture_eV": null, "emission_peak_if_radiative_eV": 1.39, "emission_width_at_300_K_eV": 0.25}}, "ground_state": {"method": "r²SCAN", "program": "our DFT code", "energy_above_hull_meV_per_atom": 0, "magnetic_order": "none"}, "notes_on_the_results": {"notes": ["Aligned by the mean electrostatic potential, HSE06's valence-band top lies 0.48 eV below r²SCAN's, and its conduction-band bottom 0.20 eV above r²SCAN's, whose gap is 1.15 eV with the supercell's settings. Unless it is said below, a deep level stays put while those edges move, so its depth changes by that edge's shift.", "The level (+2/0) takes more than one electron at once (negative U), and there the charge +1 lies 0.73 eV higher with its electron self-trapped (and its self-interaction taken out).", "At a charge of +2, one In atom nearby moves 1.0 Å away from the site, and then has 3 S at 2.41 to 2.43 Å. At a charge of 0, its nearest Ga (at first 2.29 Å away) moves about 0.25 Å inwards, its nearest In (at first 2.48 Å away) moves about 0.6 Å inwards, and its 2 nearest Ag (at first 2.55 to 2.57 Å away) move about 0.6 Å outwards. At a charge of −1, with one unpaired electron and 40% of the atoms' spin on one In and one Ga, one Ag atom nearby moves 1.1 Å towards the site, and then has 2 S at 2.70 to 2.79 Å, 1 Ag at 2.74 Å, 1 Ga at 2.79 Å and 1 In at 2.91 Å, while one other Ag atom moves 0.9 Å towards the site.", "At a charge of −1 the defect can capture a hole from the valence-band top, which frees 1.58 eV. The atoms then rearrange, by 27.2 amu^½ Å in mass-weighted distance, and give 0.18 eV to phonons, so the emission peaks at 1.39 eV. Of that relaxation, 0.08 eV is the correction for the cell's size, mostly for the ions' polarisation beyond it. The motion and its forces are only those within the cell. An atom moves by 1.5 Å or more, so that distance is too long if a like site lies nearer. By the forces that set off that motion, the phonons' mean energy is 37 meV, and so the Huang–Rhys factor is 4.9. That makes the band 0.19 eV wide at half its height in the cold, and 0.25 eV at 300 K. The two states' parabolas cross 2.7 eV up, which is the classical barrier to capture without light. Any error in HSE06's gap passes into these energies. One pair of parabolas doesn't describe so long a move, so the phonons' energy, the Huang–Rhys factor and the barrier can't be trusted. In our tests in GaN, this method's emission peaks were 0.15 to 0.9 eV too low.", "With the Fermi level at the valence-band top, the formation energy is 1.84 eV at a charge of +1. By these runs that charge is never stable."]}, "run_times": {"this_property": ["Our DFT code, r²SCAN single point (8 atoms, 4×4×4 k-mesh): 6 s on 4 vCPUs (AMD EPYC).", "Our DFT code, HSE06 single point (8 atoms, 75 k-points): 30 s on 16 vCPUs (AMD EPYC).", "Our DFT code, r²SCAN single point with band energies (8 atoms, 5×5×5 k-mesh, bands at 4 k-points): 7 s on 4 vCPUs (AMD EPYC).", "Our DFT code, r²SCAN DFPT Γ-point phonons, permittivity and Born charges with their ground state (8 atoms, 128 k-points, 9×9×9 k-mesh for the density and further k-points of its own for the field's response): 80 s on 16 vCPUs (AMD EPYC).", "pydefect, finite-size charge corrections, 18 runs: 2 to 3 s each on 4 vCPUs, summing to 37 s.", "Its runs, timed or not, include those on the perfect crystal, and any on an element, but not those behind its hull of competing phases."]}}